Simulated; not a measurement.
{"molecule": "NbCl", "what": "How niobium monochloride ionises, takes up an electron and breaks into ions, in the gas", "formula": "ClNb", "about": "Each species is calculated as one molecule in vacuum, in its lowest form found. Molecules are chosen to fill series, and some have never been made.", "series": ["The ions of MCl, in the gas", "The ions of NbX, in the gas", "The ions of NbOₙCl, in the gas", "The ions of NbFₙCl, in the gas", "The ions of NbClₙ, in the gas", "Ions by the loss of Cl from MCl, in the gas", "Ions by the loss of X from NbX, in the gas", "Ions by the loss of Cl from NbOₙCl, in the gas", "Ions by the loss of Cl from NbFₙCl, in the gas", "Ions by the loss of Cl from NbClₙ, in the gas"], "method": {"program": "PySCF 2.15.1, with density fitting. Our own code converges most of its orbitals, by direct minimisation, moves the atoms, and does some of its sums in a faster order.", "structures": "Relaxed in ωB97X-D3(BJ) and def2-TZVP (def2-SVP on C and H past 12 atoms), with core potentials beyond Kr, and with diffuse s and p functions for an anion. Differences of its forces gave the harmonic vibrations. Hirshfeld's charges and spins rest on spherical, spin-restricted Hartree–Fock atoms in their ground configurations, with fractional fillings.", "search": "A neutral's shapes, conformers and spins were searched with the learned potential OrbMol-v2, and then with DFT. Each ion was relaxed in its likely spins, first in def2-SVP, from the neutral's structure, from forms that the potential proposed and, with up to 8 atoms, from stretched and bent ones. It's the lowest form that any start reached, even if its bonds changed. Other isomers weren't searched for, and may lie lower.", "energies": "Differences of single points on those structures, with all electrons and scalar relativity (X2C), in x2c-TZVPPall with diffuse s, p and d functions (on H, x2c-TZVPall with a diffuse s). Each electronic state is the lowest found in ωB97X-D3(BJ), and the other methods start from it. Open shells are unrestricted, and so is a singlet where that was found to lower it. The main method is ωB97M-V, whose VV10 term is added after convergence, and B2GP-PLYP is a double hybrid. Each species has the spin that is lowest in ωB97M-V, unless all three other functionals put another lower. PBE0, and r²SCAN more so, tend to spread a hole or an extra electron too widely, which makes such ions too stable. An anion counts only if it holds its electron, in ωB97M-V and at its own structure, since the energy of one that doesn't depends on the basis.", "CCSD(T)": "On BHandHLYP's determinant of the same state, in x2c-QZVPPall with diffuse s to f functions (on H, x2c-TZVPPall with diffuse s and p). The empty orbitals are cut to the natural ones with fillings over about 10⁻⁴, and MP2 adds the rest. The valence is correlated, with the outer core of groups 1 to 12 and the filled d shell of groups 13 and 14. It isn't extrapolated to a complete basis.", "shared_terms": "Every method's value includes the same spin–orbit shift, from two-component X2C with Boettger's screening, in a split-valence basis, with 30% exact and 70% non-collinear Slater exchange, whose spin part is scaled where a transition metal's spin would otherwise change. In tests that scaling itself lowered a state by up to 0.14 eV (2% of an ionisation energy), and which states had it isn't recorded. The shift can also miss much of a degenerate level's lowering, which matters most in small radicals of heavy metals. Adiabatic values and thresholds are for 0 K, with the same unscaled zero-point energies. Vertical ones have none. An affinity is positive where the anion lies below the neutral.", "neutrals_whose_search_was_refined_in_PBE0-D3(BJ)_in_dft": ["NbCl"]}, "checks_against_measurements": ["On 24 measured vertical ionisation energies of transition metals' compounds (d⁰ and d¹⁰ halides and oxides, metallocenes and two carbonyls), ωB97M-V is off by a mean of 0.22 eV (2.3%), which passes the limit of 5% that was set beforehand, as do its trends. It had no case like this one, so this counts as unchecked.", "On 23 measured adiabatic ionisation energies of transition metals' compounds (small oxides, carbonyls, Cp compounds and three monofluorides), ωB97M-V is off by a mean of 0.22 eV (2.9%), which passes the limit of 5% that was set beforehand, as do its trends. It had no case like this one, so this counts as unchecked.", "On 36 measured adiabatic electron affinities of transition metals' compounds (mostly oxides and carbonyls, with only two halides), ωB97M-V is off by a mean of 0.20 eV (9.8%), which passes the limit of 12% that was set beforehand, as do its trends. It had no case like this one, so this counts as unchecked.", "On 14 measured vertical detachment energies (two thirds of them of metal halides' closed-shell anions), ωB97M-V is off by a mean of 0.13 eV (2.7%), but that is too few to judge. It gave no value for 1 more. Its mean signed error is -2.0%, and its largest is 0.22 eV. Its differences between related molecules are 17% off, and 5 of the 5 that are clearly not zero have the right sign. The other methods' mean errors are PBE0-D3(BJ) 11.1% on 14, r²SCAN-D4 15.0% on 14, B2GP-PLYP-D3(BJ) 5.4% on 14, CCSD(T) 1.2% on 14.", "On 16 measured thresholds of dissociative ionisation (of halomethanes, three hydrides and three carbonyls), ωB97M-V is off by a mean of 0.25 eV (2.1%), which passes the limit of 3% that was set beforehand, as do its trends. It had no case like this one, so this counts as unchecked.", "Vertical affinities and the other thresholds have no check of their own."], "check_of_the_search": "120 of these molecules, of up to 25 atoms, were drawn at random and calculated again from other starts, with twice the search. Of 63 main-group ones, 59 kept their ionisation energies and adiabatic affinity within 0.05 eV (about 0.5% of an ionisation energy), and in 1 a value changed by over 0.2 eV or only one search found the ion. Of 57 with a transition metal, 54 kept their ionisation energies and adiabatic affinity within 0.05 eV (about 0.5% of an ionisation energy), and in none a value changed by over 0.2 eV or only one search found the ion.", "check_in_a_second_code": "Psi4 1.11 repeated ωB97M-V's single points for 56 small molecules drawn at random, from its own first guess and with no search for the electronic state. Of 99 adiabatic ionisation energies and affinities, 88 agree within 0.02 eV (about 0.2% of an ionisation energy, or 1% of an affinity), and 9 differ by over 0.1 eV. In 8 of those Psi4's total energies are the higher, as they would be if it stopped in a higher state. The median difference is 0.3 meV. ", "doubts": ["One determinant may give only part of the spin–orbit lowering of the free Nb⁺, so thresholds that produce it may be too high.", "One determinant may give only part of the spin–orbit lowering of the free Nb⁻, so thresholds that produce it may be too high.", "Some of these results are doubtful; see the notes after them."], "ionisation": {"vertical_ionisation_energy": {"eV": {"ωB97M-V": 7.27, "PBE0-D3(BJ)": 7.38, "r²SCAN-D4": 7.38, "B2GP-PLYP-D3(BJ)": 7.21, "CCSD(T)": 7.39}, "agreement": "They agree on its sign, and span 0.18 eV (2% of ωB97M-V's).", "of_which_eV": {"spin–orbit": 0.0}}, "adiabatic_ionisation_energy": {"eV": {"ωB97M-V": 7.17, "PBE0-D3(BJ)": 7.26, "r²SCAN-D4": 7.3, "B2GP-PLYP-D3(BJ)": 7.11, "CCSD(T)": 7.14}, "agreement": "They agree on its sign, and span 0.19 eV (3% of ωB97M-V's).", "of_which_eV": {"zero-point": 0.0, "spin–orbit": 0.01}}, "the_ion's_relaxation_from_the_neutral's_structure_in_ωB97M-V_eV": -0.11, "the_orbital_that_is_emptied_in_ωB97M-V": {"percent_on": {"Nb 4d": 81, "Cl 3p": 13, "beyond the free atoms' filled and partly filled shells": 6}, "rms_radius_Å": 1.5, "without_that_electron_it_is_a": "quartet"}}, "attachment": {"vertical_electron_affinity": {"eV": {"ωB97M-V": 1.0, "PBE0-D3(BJ)": 0.82, "r²SCAN-D4": 0.78, "B2GP-PLYP-D3(BJ)": 0.93, "CCSD(T)": 1.13}, "agreement": "They agree on its sign, and span 0.35 eV (35% of ωB97M-V's).", "of_which_eV": {"spin–orbit": 0.03}}, "adiabatic_electron_affinity": {"eV": {"ωB97M-V": 1.02, "PBE0-D3(BJ)": 1.11, "r²SCAN-D4": 1.16, "B2GP-PLYP-D3(BJ)": 0.97, "CCSD(T)": 1.07}, "agreement": "They agree on its sign, and span 0.19 eV (19% of ωB97M-V's).", "of_which_eV": {"zero-point": 0.01, "spin–orbit": -0.01}}, "anion's_vertical_detachment_energy": {"eV": {"ωB97M-V": 1.13, "PBE0-D3(BJ)": 1.26, "r²SCAN-D4": 1.31, "B2GP-PLYP-D3(BJ)": 1.1, "CCSD(T)": 1.21}, "agreement": "They agree on its sign, and span 0.21 eV (19% of ωB97M-V's).", "of_which_eV": {"spin–orbit": -0.01}}, "the_ion's_relaxation_from_the_neutral's_structure_in_ωB97M-V_eV": -0.05, "the_extra_electron's_orbital_in_the_relaxed_anion_in_ωB97M-V": {"percent_on": {"Nb 4d": 85, "Cl 3p": 6, "beyond the free atoms' filled and partly filled shells": 9}, "rms_radius_Å": 1.6, "without_that_electron_it_is_a": "quintet"}}, "breaking": {"a_threshold_is": "The least energy that an electron has to bring, for two parts at rest in their lowest forms. An ion can appear later than that, since no barrier or rate of breaking is calculated, and attachment happens only at the molecule's resonances, which aren't calculated either. A negative threshold means that the step gives out energy. To break a bond into neutrals or an ion pair, an electron usually has to excite the molecule first, which can take several eV more than the energy given. Only the breaks that are listed were calculated, and another, such as one within a ligand or the loss of H2 or HX, may need less.", "breaks": [{"parts": [{"species": "Nb", "name": "niobium atom", "spins": {"Nb": "sextet", "Nb⁺": "quintet", "Nb⁻": "quintet"}, "in_ωB97M-V_eV": {"adiabatic ionisation energy": 6.59, "adiabatic electron affinity": 0.7}}, {"species": "Cl", "name": "chlorine atom", "spins": {"Cl": "doublet", "Cl⁺": "triplet", "Cl⁻": "singlet"}, "in_ωB97M-V_eV": {"adiabatic ionisation energy": 12.99, "adiabatic electron affinity": 3.59}}], "thresholds": [{"bond dissociation energy at 0 K": "NbCl → Nb + Cl", "eV": {"ωB97M-V": 4.53, "PBE0-D3(BJ)": 4.46, "r²SCAN-D4": 4.51, "B2GP-PLYP-D3(BJ)": 4.58, "CCSD(T)": 4.52}, "agreement": "They agree on its sign, and span 0.12 eV (3% of ωB97M-V's).", "of_which_eV": {"zero-point": -0.02, "spin–orbit": -0.03}}, {"dissociative ionisation": "e⁻ + NbCl → Nb⁺ + Cl + 2 e⁻", "eV": {"ωB97M-V": 11.12, "PBE0-D3(BJ)": 11.33, "r²SCAN-D4": 11.58, "B2GP-PLYP-D3(BJ)": 11.24, "CCSD(T)": 11.28}, "agreement": "They agree on its sign, and span 0.46 eV (4% of ωB97M-V's).", "of_which_eV": {"zero-point": -0.02, "spin–orbit": -0.04}, "dissociation_energy_of_NbCl⁺_into_these_in_ωB97M-V_eV": 3.95}, {"dissociative ionisation": "e⁻ + NbCl → Nb + Cl⁺ + 2 e⁻", "eV": {"ωB97M-V": 17.52, "PBE0-D3(BJ)": 17.43, "r²SCAN-D4": 17.54, "B2GP-PLYP-D3(BJ)": 17.46, "CCSD(T)": 17.42}, "agreement": "They agree on its sign, and span 0.12 eV (1% of ωB97M-V's).", "of_which_eV": {"zero-point": -0.02, "spin–orbit": 0.0}, "dissociation_energy_of_NbCl⁺_into_these_in_ωB97M-V_eV": 10.35}, {"dissociative attachment": "e⁻ + NbCl → Nb⁻ + Cl", "eV": {"ωB97M-V": 3.83, "PBE0-D3(BJ)": 3.97, "r²SCAN-D4": 4.04, "B2GP-PLYP-D3(BJ)": 3.9, "CCSD(T)": 3.66}, "agreement": "They agree on its sign, and span 0.38 eV (10% of ωB97M-V's).", "of_which_eV": {"zero-point": -0.02, "spin–orbit": -0.03}, "dissociation_energy_of_NbCl⁻_into_these_in_ωB97M-V_eV": 4.85}, {"dissociative attachment": "e⁻ + NbCl → Nb + Cl⁻", "eV": {"ωB97M-V": 0.95, "PBE0-D3(BJ)": 0.94, "r²SCAN-D4": 0.94, "B2GP-PLYP-D3(BJ)": 1.07, "CCSD(T)": 0.99}, "agreement": "They agree on its sign, and span 0.13 eV (14% of ωB97M-V's).", "of_which_eV": {"zero-point": -0.02, "spin–orbit": 0.01}, "dissociation_energy_of_NbCl⁻_into_these_in_ωB97M-V_eV": 1.96}, {"ion pair": "e⁻ + NbCl → Nb⁺ + Cl⁻ + e⁻", "eV": {"ωB97M-V": 7.53, "PBE0-D3(BJ)": 7.81, "r²SCAN-D4": 8.01, "B2GP-PLYP-D3(BJ)": 7.73, "CCSD(T)": 7.75}, "agreement": "They agree on its sign, and span 0.48 eV (6% of ωB97M-V's).", "of_which_eV": {"zero-point": -0.02, "spin–orbit": 0.0}}]}], "notes": ["In ωB97M-V the lowest dissociative ionisation here is e⁻ + NbCl → Nb⁺ + Cl + 2 e⁻, at 11.12 eV. It's the lowest in the other methods too.", "In ωB97M-V the lowest dissociative attachment here is e⁻ + NbCl → Nb + Cl⁻, at 0.95 eV. It's the lowest in the other methods too."]}, "structures": [{"species": "NbCl", "spin": "quintet", "⟨S²⟩_in_ωB97M-V": 6.01, "spins_relaxed": ["triplet", "quintet"], "in_ωB97X-D3(BJ)": {"parts": [{"part": "Nb", "count": 1, "Hirshfeld_charge_e": 0.28, "Hirshfeld_spin": 3.91}, {"part": "Cl", "count": 1, "distances_Å": {"Nb–Cl": 2.298}, "Hirshfeld_charge_e": -0.28, "Hirshfeld_spin": 0.09}], "zero_point_energy_eV": 0.024, "harmonic_wavenumbers_cm⁻¹": "394", "atoms_Å": "Nb 0.000 0.000 0.000; Cl -1.478 -1.705 -0.436"}}, {"species": "NbCl⁺", "spin": "quartet", "⟨S²⟩_in_ωB97M-V": 3.76, "spins_relaxed": ["doublet", "quartet"], "starts_relaxed": {"by DFT": 8}, "in_ωB97X-D3(BJ)": {"parts": [{"part": "Nb", "count": 1, "Hirshfeld_charge_e": 1.01, "Hirshfeld_spin": 2.97}, {"part": "Cl", "count": 1, "distances_Å": {"Nb–Cl": 2.184}, "Hirshfeld_charge_e": -0.01, "Hirshfeld_spin": 0.03}], "zero_point_energy_eV": 0.029, "harmonic_wavenumbers_cm⁻¹": "467", "atoms_Å": "Nb 0.000 0.000 0.000; Cl -1.420 -1.599 -0.447"}}, {"species": "NbCl⁻", "spin": "sextet", "⟨S²⟩_in_ωB97M-V": 8.75, "spins_relaxed": ["doublet", "quartet", "sextet"], "electronic_energies_of_other_low_spins_over_this_one_eV": {"quartet": {"ωB97M-V": 0.01, "PBE0-D3(BJ)": 0.29, "r²SCAN-D4": 0.39, "B2GP-PLYP-D3(BJ)": 0.03}}, "starts_relaxed": {"by DFT": 12}, "in_ωB97X-D3(BJ)": {"parts": [{"part": "Nb", "count": 1, "Hirshfeld_charge_e": -0.52, "Hirshfeld_spin": 4.89}, {"part": "Cl", "count": 1, "distances_Å": {"Nb–Cl": 2.454}, "Hirshfeld_charge_e": -0.48, "Hirshfeld_spin": 0.11}], "zero_point_energy_eV": 0.017, "harmonic_wavenumbers_cm⁻¹": "276", "atoms_Å": "Nb 0.000 0.000 0.000; Cl -1.549 -1.848 -0.456"}}], "notes_on_the_results": {"doubts": ["The quartet of NbCl⁻ lies too close to its sextet to be sure of its spin.", "In the reference determinant of B2GP-PLYP-D3(BJ), NbCl⁻ at the neutral's structure is a mixture of spins (⟨S²⟩ is 4.23, against 3.75 for a pure quartet), which makes B2GP-PLYP-D3(BJ) less sure."]}, "run_times": ["ωB97X-D3(BJ) relaxations of a neutral species, with its vibrations, and its single points in four functionals and with spin–orbit coupling, and its ions at that structure, its Hartree–Fock orbitals and its dipole in small fields, in PySCF, 3 runs (1 to 2 atoms): 20 to 356 s each on 4 vCPUs (AMD EPYC).", "CCSD(T) in a quadruple-zeta basis, in PySCF, 9 runs (1 to 2 atoms): 6 to 231 s each on 4 vCPUs (AMD EPYC, Intel Xeon).", "ωB97X-D3(BJ) relaxations of a cation, with its vibrations, and its single points in four functionals and with spin–orbit coupling, in PySCF, 3 runs (1 to 2 atoms): 14 to 191 s each on 4 vCPUs (AMD EPYC).", "ωB97X-D3(BJ) relaxations of an anion, with its vibrations, and its single points in four functionals and with spin–orbit coupling, in PySCF, 3 runs (1 to 2 atoms): 13 to 309 s each on 4 vCPUs (AMD EPYC)."]}